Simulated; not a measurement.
{"material": "amorphous Zn₆₆In₁₇W₁₇ oxide", "family": "amorphous oxide semiconductors", "design": {"base": "Zn", "second": "W", "second_percent": 17, "third": "In", "third_percent": 17, "fourth": null, "fourth_percent": 0}, "nominal_atomic_percent": {"In": 7.01, "O": 58.76, "W": 7.01, "Zn": 27.22}, "method": "One cell of this glass, which learned potentials quenched from the melt and DFT then relaxed. One cell's values scatter about the glass's. Springs kept the hot anions from pairing. So fast a quench leaves more disorder than a real glass has, and the composition may really crystallise or unmix. VASP then calculated the cells in r²SCAN+rVV10 at one k-point, without spin. A cell counts as relaxed if no force is over 0.15 eV/Å. A learned potential proposes how the ions follow a strain or a field, and directions in which it slides are pinned. That can leave one cell's modulus a fifth too high. The moduli are Voigt's averages, an upper bound. Neighbours are counted within 1.32 times the cation's usual distance to its three nearest anions, and their means are over the cations. The mean bond length averages each kind of bond's median. The formation energy is from the elements' crystals and molecules, whose runs had their own cutoff and k-meshes, with no correction. The electrons' responses are plain r²SCAN's. ε∞ is from our DFT code, by perturbation theory on a 3×3×3 mesh, with the cells as VASP had relaxed them. The ions' part of κ is VASP's, with Born charges from a finite field at one k-point. The spectrum is VASP's, of independent electrons on a 3×3×3 mesh, with the empty bands raised by HSE06's shift. Tauc's line is fitted where α is 30,000 to 200,000 per cm, and no gap is given where it ends well below the cells' lowest transitions. The index is at 633 nm, from our DFT code's ε∞, with that spectrum's dispersion.", "check_against_measurements": {"summary": "Against measurements on dense films and bulk glasses of oxides and oxynitrides, this method's mean error, and its root-mean-square error in a change, were: density 1% low and 5% (45 cases); Young's modulus 18% low and 21% (29 cases); index 1% high and 3% (34 cases); dielectric constant κ 3% low and 37% (76 cases); Tauc gap 13% low and 23% (31 cases, and 1 with no value). Over amorphous materials of all sorts, they were 1% high and 2% for 50 bond lengths, and 1% high and 13% for 53 coordination numbers. No formation energy or thermal conductivity was compared. Those cases had ε∞ from VASP's finite field at one k-point, so the index and κ with our DFT code's ε∞ haven't been compared with measurements.", "properties": {"density": {"bar": "met", "least_change_taken_as_resolved": "12%"}, "Young's modulus": {"bar": "missed, with an error in a change of 21% (23% among films), against a bar of 11% and 64% for predicting no change", "least_change_taken_as_resolved": "26%"}, "refractive index": {"bar": "missed, with an error in a change of 4.1% among films, against a bar of 3.5% and 19% for predicting no change", "least_change_taken_as_resolved": "7%"}, "dielectric constant κ": {"bar": "missed, with an error in a change of 37% (45% among films), against a bar of 15% and 90% for predicting no change", "least_change_taken_as_resolved": "57%"}, "mean bond length": {"bar": "missed, with an error in a change of 2.7% among films, against a bar of 2% and 22% for predicting no change", "least_change_taken_as_resolved": "4%"}, "mean coordination number": {"bar": "missed, with an error in a change of 13% (15% among films), against a bar of 10% and 69% for predicting no change", "least_change_taken_as_resolved": "17%"}}}, "atoms_in_the_cell": {"In": 6, "O": 57, "W": 7, "Zn": 27}, "density_g_per_cm3": 6.247, "youngs_modulus_gpa": 90.111, "mean_coordination": 4.6, "mean_bond_length_angstrom": 1.995, "formation_energy_ev_per_atom": -1.796, "static_dielectric_constant": 15.638, "refractive_index": 2.082, "tauc_gap_ev": 3.3, "bulk_modulus_gpa": 91.055, "shear_modulus_gpa": 33.748, "electronic_dielectric_constant": 4.131, "hse06_gap_between_levels_at_gamma_ev": 3.233, "failures": [], "structure_from_the_learned_potential": {"cubic_cell_side_angstrom": 10.769, "positions_angstrom": {"In": [[9.365, 0.682, 4.547], [5.823, 3.707, 8.143], [6.532, 3.22, 4.639], [5.631, 7.449, 0.468], [9.479, 3.15, 6.868], [9.33, 5.675, 4.152]], "O": [[4.461, 4.451, 9.5], [7.508, 9.949, 4.266], [3.391, 7.004, 4.618], [10.336, 4.37, 5.378], [2.495, 0.587, 5.49], [10.217, 10.351, 3.006], [5.898, 8.046, 2.571], [4.657, 9.606, 4.635], [9.723, 4.923, 2.158], [8.056, 1.987, 5.474], [1.14, 0.658, 8.39], [2.601, 8.974, 6.653], [1.957, 9.257, 3.74], [3.646, 10.671, 9.563], [0.2, 7.919, 1.202], [3.644, 8.386, 0.833], [9.423, 2.162, 2.674], [4.652, 5.763, 0.975], [4.601, 1.778, 4.323], [0.005, 1.792, 5.665], [9.101, 1.446, 8.151], [7.876, 9.67, 1.394], [7.855, 4.398, 7.767], [5.841, 9.093, 9.977], [7.682, 4.295, 0.11], [2.252, 4.575, 5.164], [4.713, 0.049, 6.972], [0.734, 6.917, 7.136], [2.115, 5.687, 10.36], [5.779, 2.457, 6.48], [5.207, 0.28, 1.213], [2.302, 3.058, 10.341], [0.352, 6.932, 4.116], [6.205, 7.672, 5.77], [7.247, 6.915, 8.25], [7.185, 10.189, 7.444], [9.972, 6.073, 9.879], [1.597, 2.393, 2.963], [7.755, 1.785, 0.74], [2.447, 0.069, 1.35], [2.373, 4.756, 2.02], [7.267, 3.785, 2.65], [5.449, 5.318, 6.75], [10.604, 0.444, 0.422], [0.536, 3.763, 8.026], [4.508, 3.142, 1.208], [8.662, 7.48, 3.055], [7.461, 5.088, 5.039], [10.149, 9.835, 6.015], [3.294, 2.646, 7.12], [9.449, 9.002, 9.146], [4.839, 4.304, 3.866], [10.256, 3.242, 0.25], [6.009, 1.801, 9.133], [7.663, 7.064, 0.231], [8.797, 6.949, 5.981], [1.424, 8.582, 9.611]], "W": [[8.589, 3.337, 1.349], [3.139, 8.768, 4.955], [3.832, 10.188, 0.519], [3.367, 4.419, 0.15], [7.465, 8.795, 2.865], [7.118, 6.352, 6.505], [4.008, 1.401, 6.017]], "Zn": [[3.515, 2.99, 3.024], [1.939, 2.423, 8.471], [4.083, 5.223, 5.413], [0.679, 3.743, 1.829], [10.751, 7.459, 8.747], [7.252, 1.381, 7.324], [7.661, 8.489, 9.55], [0.219, 8.552, 3.022], [9.01, 0.462, 1.508], [8.142, 5.548, 9.438], [10.342, 1.434, 9.6], [10.727, 9.406, 10.635], [9.465, 6.63, 0.977], [2.264, 9.778, 8.419], [5.63, 10.622, 8.775], [5.654, 4.707, 2.165], [0.84, 0.297, 6.505], [1.013, 3.081, 4.702], [1.913, 7.443, 0.336], [10.56, 7.928, 5.856], [1.944, 5.86, 3.65], [5.84, 1.956, 0.276], [0.856, 0.762, 2.226], [6.233, 9.628, 5.871], [1.009, 5.162, 6.598], [0.374, 4.593, 9.752], [9.145, 10.189, 7.657]]}}, "structure_relaxed_by_dft": {"cubic_cell_side_angstrom": 10.734, "positions_angstrom": {"In": [[9.316, 0.663, 4.54], [5.792, 3.712, 8.13], [6.51, 3.205, 4.614], [5.584, 7.421, 0.464], [9.442, 3.155, 6.84], [9.298, 5.654, 4.135]], "O": [[4.435, 4.485, 9.455], [7.467, 9.956, 4.26], [3.387, 6.997, 4.551], [10.313, 4.359, 5.357], [2.495, 0.616, 5.436], [10.149, 10.299, 2.996], [5.856, 7.968, 2.584], [4.651, 9.608, 4.576], [9.701, 4.911, 2.135], [8.028, 1.988, 5.464], [1.123, 0.625, 8.363], [2.573, 8.964, 6.577], [1.943, 9.271, 3.658], [3.645, 10.665, 9.504], [0.211, 7.879, 1.198], [3.616, 8.355, 0.847], [9.383, 2.17, 2.684], [4.602, 5.747, 0.972], [4.646, 1.756, 4.283], [10.72, 1.776, 5.646], [9.072, 1.474, 8.143], [7.811, 9.606, 1.384], [7.822, 4.412, 7.729], [5.779, 9.073, 9.963], [7.649, 4.219, 0.06], [2.259, 4.547, 5.144], [4.712, 0.04, 6.934], [0.782, 6.886, 7.135], [2.06, 5.606, 10.318], [5.752, 2.462, 6.468], [5.198, 0.268, 1.236], [2.365, 2.954, 10.305], [0.364, 6.902, 4.113], [6.22, 7.658, 5.689], [7.202, 6.937, 8.225], [7.18, 10.157, 7.457], [9.91, 6.075, 9.837], [1.596, 2.358, 2.961], [7.723, 1.756, 0.783], [2.435, 0.081, 1.305], [2.368, 4.715, 2.006], [7.245, 3.836, 2.637], [5.427, 5.328, 6.743], [10.575, 0.445, 0.433], [0.536, 3.721, 7.999], [4.504, 3.135, 1.226], [8.631, 7.469, 3.074], [7.442, 5.062, 5.03], [10.116, 9.797, 5.998], [3.294, 2.645, 7.092], [9.426, 8.986, 9.145], [4.816, 4.296, 3.873], [10.234, 3.228, 0.241], [5.994, 1.819, 9.119], [7.611, 7.019, 0.232], [8.804, 6.897, 6.0], [1.453, 8.535, 9.582]], "W": [[8.554, 3.335, 1.362], [3.127, 8.766, 4.875], [3.832, 10.153, 0.497], [3.349, 4.37, 0.153], [7.404, 8.765, 2.881], [7.1, 6.336, 6.489], [4.02, 1.406, 5.98]], "Zn": [[3.513, 2.944, 3.026], [1.952, 2.378, 8.445], [4.073, 5.24, 5.4], [0.685, 3.696, 1.811], [10.713, 7.446, 8.719], [7.232, 1.394, 7.328], [7.623, 8.495, 9.522], [0.187, 8.508, 3.023], [8.971, 0.427, 1.5], [8.079, 5.556, 9.423], [10.308, 1.488, 9.605], [0.007, 9.385, 10.608], [9.43, 6.622, 0.972], [2.273, 9.724, 8.374], [5.612, 10.604, 8.748], [5.609, 4.757, 2.199], [0.862, 0.29, 6.464], [1.008, 3.059, 4.687], [1.922, 7.373, 0.34], [10.55, 7.896, 5.86], [1.946, 5.821, 3.619], [5.827, 1.954, 0.302], [0.862, 0.725, 2.231], [6.218, 9.602, 5.873], [1.03, 5.133, 6.581], [0.329, 4.592, 9.697], [9.155, 10.193, 7.667]]}}, "run_times": ["r²SCAN response to a field in our DFT code, 4 runs (97 to 104 atoms): 28 to 32 s each on one H100."]}